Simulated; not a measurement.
{"formula": "HoO(NO3)", "space_group": "Pcca", "property": "band gap", "method": {"name": "HSE06, without phonons or spin–orbit coupling", "program": "our DFT code", "known_error": "In our tests on crystals other than halides to which it gave 4 to 6 eV, HSE06 missed 14 measured band gaps by 0.4 eV on average, nearly always too narrow, and 28 edges of absorption by as much, either way."}, "notes": ["The nitrate ion also absorbs light near 4.1 eV, by an excitation within the ion, which a band gap leaves out (in water at 303 nm: Holliman et al., 2017, Sci. Rep. 7, 11105).", "HSE06's band edges were sought on its k-mesh, at points where the ground state's bands lie at or near their edges, and where its own levels pointed to a narrower gap. So a place that symmetry doesn't fix is usually taken from those bands, and is only rough.", "Real 4f levels can lie within the gap, and absorb light below it.", "Coordinates of k are in the reciprocal axes of the conventional cell.", "The remaining notes are on the crystal's structure and ground state.", "Ho is calculated as trivalent, with its 4f electrons held in the core, so their moment and levels are left out. Its PAW file is pslibrary's, regenerated with an added f projector that was set by agreement with VASP."], "caution": "The crystal's structure or ground state is in some doubt; see the notes after the results.", "structure": {"cell": {"a": 5.399, "b": 9.18, "c": 5.402}, "sites": [["Ho", "4c", 0, 0.1222, 0.25], ["N", "4c", 0, 0.6449, 0.25], ["O", "4c", 0, 0.5151, 0.25], ["O", "4d", 0.25, 0, 0.0099], ["O", "8f", 0.1418, 0.2807, 0.8936]], "relaxed_in": "r²SCAN+rVV10", "starting_structure": "a guess, made by putting other elements into another crystal's structure, and relaxing or resizing it with learned potentials"}, "values": {"band_gap_eV": 4.49, "gap_type": "indirect", "valence_top_at": "zone-boundary point k = (0.5, 0, 0)", "conduction_bottom_at": "near k = (0.22, 0, 0)", "least_direct_gap_eV": 4.54, "least_direct_gap_at": "near k = (0.34, 0.04, 0)"}, "ground_state": {"method": "r²SCAN+rVV10", "program": "our DFT code", "energy_above_hull_meV_per_atom": 0, "band_gap_eV": 3.25, "magnetic_order_without_4f_moments": "none"}, "notes_on_the_results": {"notes": ["The remaining notes are on the crystal's structure and ground state.", "The crystal's relaxation moved far from the starting structure."]}, "run_times": {"this_property": ["Our DFT code, HSE06 single point with band energies (24 atoms, 18 k-points, bands at 9 k-points): 1.8 min on 16 vCPUs (Intel Xeon)."]}}